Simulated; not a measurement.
{"formula": "K2Ge(IO3)6", "space_group": "R-3", "property": "lattice thermal conductivity", "of": {"temperature_K": 600}, "method": {"name": "the phonons' Boltzmann equation with three-phonon, four-phonon and isotope scattering, and wave-like tunnelling between branches, on forces from r²SCAN", "program": "The DFT code, phono3py 4.13 and FourPhonon 1.3, with our own scripts for the force constants", "known_error": "In our test of r²SCAN near 300 K on 7 crystals with such strongly damped phonons, it was typically a factor of 1.4 from the measured value, and mostly too low."}, "notes": ["The conductivity is a mean over directions, for the perfect lattice as it is at 0 K, whether or not that survives to this temperature.", "The force constants were fitted to the forces in 52 randomly displaced supercells, with Born charges found by perturbation theory with r²SCAN.", "The strongest bonds set the cubic forces' share, which says little of a loosely held atom.", "The carriers' medians are weighted by the heat that each mode carries, and that of the free path needn't be the product of the other two. These medians follow whichever modes still carry the heat, so more scattering can raise them.", "Branches are counted from the lowest at each wavevector.", "The phonons' mesh has 375 wavevectors, and a listed mode's share of the heat is that of all its equivalent wavevectors together. The modes nearest Γ also stand for the longer waves that the mesh misses, so their shares, and those of the lowest frequencies, depend on the mesh.", "Tunnelling between branches is in the conductivity, and is left out of the shares of the heat and of the medians.", "An element's sites are numbered in the order in which the structure lists them.", "Wavevectors q are in the reciprocal axes of the conventional cell.", "The values leave out spin–orbit coupling.", "The remaining notes are on the crystal's structure and ground state.", "The gap in r²SCAN is typically 20 to 30% too narrow, by our tests."], "caution": "Some of these results are doubtful; see the notes after them.", "values": {"conductivity_W_per_m_K": 1.1, "conductivity_by_axis_W_per_m_K": {"a": 1.1, "b": 1.1, "c": 0.98}, "isotopically_pure_conductivity_W_per_m_K": 1.1, "conductivity_in_100_nm_grains_W_per_m_K": 1.0, "conductivity_by_axis_within_one_100_nm_grain_W_per_m_K": {"a": 1.1, "b": 1.1, "c": 0.92}, "frequency_below_which_heat_is_carried_in_100_nm_grains_cm-1": {"50%": 42, "90%": 257}, "percent_of_heat_by_the_lowest_three_branches_in_100_nm_grains": 65, "lattice_thermal_diffusivity_mm2_per_s": 0.43, "isochoric_heat_capacity_MJ_per_m3_K": 2.52, "heat_carriers": {"median_free_path_nm": 6.4, "median_speed_km_per_s": 2.0, "median_lifetime_ps": 3.0, "percent_of_heat_capacity_that_carries_half_the_heat": 0.7}, "frequency_below_which_heat_is_carried_cm-1": {"50%": 38, "90%": 200}, "percent_of_heat_by_frequency_cm-1": {"0 to 50": 65, "50 to 100": 15, "100 to 150": 8, "150 to 200": 3, "200 to 250": 1, "250 to 300": 2, "300 to 350": 2, "350 to 400": 1, "over 400": 4}, "percent_of_heat_by_branch": {"1": 23, "2": 25, "3": 20, "4": 1, "5": 3, "6": 2, "7 to 81": 26}, "modes_that_carry_the_most_heat": [{"branch": 3, "at": "q = (1/5, 0, 0)", "equivalent_wavevectors": 6, "frequency_cm-1": 26, "speed_km_per_s": 3.6, "lifetime_ps": 9.1, "percent_of_heat": 6.1}, {"branch": 2, "at": "q = (1/5, 0, 0)", "equivalent_wavevectors": 6, "frequency_cm-1": 16, "speed_km_per_s": 2.5, "lifetime_ps": 15, "percent_of_heat": 5.1}, {"branch": 1, "at": "q = (1/5, 0, 0)", "equivalent_wavevectors": 6, "frequency_cm-1": 13, "speed_km_per_s": 2.0, "lifetime_ps": 15, "percent_of_heat": 3.2}, {"branch": 1, "at": "q = (0, 1/5, 1/5)", "equivalent_wavevectors": 6, "frequency_cm-1": 20, "speed_km_per_s": 2.6, "lifetime_ps": 9.7, "percent_of_heat": 2.9}, {"branch": 3, "at": "q = (1/5, 0, 1/5)", "equivalent_wavevectors": 6, "frequency_cm-1": 33, "speed_km_per_s": 3.4, "lifetime_ps": 5.6, "percent_of_heat": 2.9}, {"branch": 3, "at": "q = (0, 1/5, 1/5)", "equivalent_wavevectors": 6, "frequency_cm-1": 30, "speed_km_per_s": 3.3, "lifetime_ps": 4.8, "percent_of_heat": 2.3}, {"branch": 2, "at": "q = (0, 1/5, 1/5)", "equivalent_wavevectors": 6, "frequency_cm-1": 21, "speed_km_per_s": 2.3, "lifetime_ps": 8.8, "percent_of_heat": 2.1}, {"branch": 2, "at": "q = (1/5, 0, 1/5)", "equivalent_wavevectors": 6, "frequency_cm-1": 21, "speed_km_per_s": 2.4, "lifetime_ps": 7.9, "percent_of_heat": 1.9}], "heat_capacity_weighted_anharmonic_linewidth_percent_of_frequency": 5.6, "cubic_forces_at_classical_thermal_displacements_percent_of_harmonic": 22, "four_phonon_percent_of_heat_carrying_phonons_scattering": 13, "tunnelling_percent_of_conductivity": 47}, "structure": {"cell": {"a": 11.167, "c": 11.394}, "sites": [["K", "6c", 0, 0, 0.3244], ["Ge", "3a", 0, 0, 0], ["I", "18f", 0.0208, 0.4104, 0.7742], ["O", "18f", 0.0532, 0.5716, 0.3611], ["O", "18f", 0.0641, 0.5362, 0.1205], ["O", "18f", 0.0794, 0.1556, 0.1013]], "relaxed_in": "r²SCAN", "starting_structure": "a measured one from the Crystallography Open Database"}, "ground_state": {"method": "r²SCAN", "program": "dft", "energy_above_hull_meV_per_atom": 0, "magnetic_order": "none"}, "notes_on_the_results": {"notes": ["The conductivity would be 10% higher without four-phonon scattering, and unchanged in the relaxation-time approximation.", "Our own correction for the longest sound waves, which phono3py's mesh samples poorly, gives 7% of the conductivity.", "The grains' walls are taken to scatter every phonon. The conductivity in grains includes 0.50 W/(m K) of tunnelling, which was calculated again with the walls' scattering added to the modes' widths. The values by axis within one grain include tunnelling.", "Tunnelling isn't calculated again for the mean values without four-phonon scattering and with one isotope of each element, but is held at 0.50 W/(m K).", "By the fitted force constants, the lowest optical mode at Γ is 59 cm⁻¹, moving the atoms mostly perpendicular to c, with 73% of its kinetic energy on I and 27% on O (16% on O3); and the lowest mode of the waves that double the cell, at q = (1/2, 0, 1/2), is 37 cm⁻¹, moving the atoms mostly perpendicular to c, with 60% of its kinetic energy on I and 24% on O (11% on O3). Under 40 cm⁻¹ the fit can be off by tens of cm⁻¹, and can hide a weak instability. A mode can be low because its atoms are heavy, so these shares needn't show which atom is held most loosely.", "At 600 K its phonons are strongly damped. Heat then also shifts their frequencies, which is left out, and can change the value by a third or more.", "A separate calculation of its harmonic spectrum, by frozen waves, found no imaginary mode at its own wavevectors."]}, "run_times": {"this_property": ["Drawing of randomly displaced supercells: 2 s on 4 vCPUs (AMD EPYC).", "r²SCAN single point, 56 runs: from 10 s (81 atoms, 4 k-points) to 48 s (135 atoms, 2×2×2 k-mesh) on 16 vCPUs (AMD EPYC), summing to 18 min.", "r²SCAN DFPT permittivity and Born charges with their ground state (27 atoms, 3×3×3 k-mesh, further k-points of its own for the field's response): 32 s on 16 vCPUs (AMD EPYC).", "phono3py and FourPhonon, phonon Boltzmann transport with three-phonon scattering and randomly sampled four-phonon processes, after a fit of force constants to given forces (27 atoms, 375 three-phonon q-points): 9.2 min on 16 vCPUs (AMD EPYC).", "Together these used 7.5 vCPU-hours."]}}